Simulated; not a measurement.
{"formula": "CdVO3", "space_group": "Pnma", "property": "infrared spectrum", "method": {"name": "r²SCAN+U (U = 1 eV on V), from the harmonic vibrations at Γ and the Born charges, with those charges from Berry phases, and with the electronic permittivity in HSE06", "program": "dft", "known_error": "In our tests of r²SCAN on 200 measured infrared and Raman lines of 41 crystals, half of the frequencies were within 1.6% and nine in ten within 7%, soft ones worst, but no intensity was compared with a measurement; none of those tests was on a magnet."}, "notes": ["In our tests HSE06's electronic permittivity was 5% below the measured one in MnO, and 7 to 25% below PBEsol+U's in four oxides.", "By symmetry, the optical modes are 10Ag + 5B1g + 10B2g + 5B3g, seen in Raman spectra alone; 9B1u + 4B2u + 9B3u, seen in infrared spectra alone; and 5Au, seen in neither.", "Only a few kinds of bond are examined in naming a mode's motion, so it may also stretch others.", "The lines are at their harmonic, transverse frequencies. Stability away from Γ wasn't calculated. Intensities are areas, averaged over directions and for a mole of the formula as it's written. A relative one has the largest as 100, and is null where symmetry forbids the line. Brackets give the direction of the field that is absorbed. Only the main shares of the kinetic energy are given.", "The remaining notes are on the crystal's structure and ground state.", "r²SCAN+U can choose the wrong magnetic order, or give one to a crystal that really has none.", "A U can give moments to a compound with one d electron that really has none, as it does the metal SrVO₃, and VO₂, whose ions really pair."], "caution": "Some of these results are doubtful; see the notes after them.", "values": {"infrared_active_lines": 22, "strongest_line_cm-1": 570, "its_intensity_km_per_mol": 891, "total_intensity_km_per_mol": 3683, "highest_polar_longitudinal_frequency_cm-1": 964, "lines": [{"frequency_cm-1": 49, "symmetry": "Au", "relative_intensity": null, "raman_active": false, "kinetic_energy": "Cd 56%, V 24%, O 20%"}, {"frequency_cm-1": 51, "symmetry": "Ag", "relative_intensity": null, "raman_active": true, "kinetic_energy": "Cd 65%, O 20%, V 15%"}, {"frequency_cm-1": 73, "symmetry": "B3u (∥ a)", "relative_intensity": 0, "raman_active": false, "kinetic_energy": "Cd 41%, V 32%, O 27%"}, {"frequency_cm-1": 75, "symmetry": "B3g", "relative_intensity": null, "raman_active": true, "kinetic_energy": "Cd 86%"}, {"frequency_cm-1": 86, "symmetry": "B1g", "relative_intensity": null, "raman_active": true, "kinetic_energy": "Cd 89%"}, {"frequency_cm-1": 90, "symmetry": "B2g", "relative_intensity": null, "raman_active": true, "kinetic_energy": "Cd 91%"}, {"frequency_cm-1": 104, "symmetry": "B2g", "relative_intensity": null, "raman_active": true, "kinetic_energy": "Cd 45%, V 28%, O 27%"}, {"frequency_cm-1": 105, "symmetry": "Ag", "relative_intensity": null, "raman_active": true, "kinetic_energy": "Cd 90%"}, {"frequency_cm-1": 109, "symmetry": "B1u (∥ c)", "relative_intensity": 1, "raman_active": false, "kinetic_energy": "Cd 90%"}, {"frequency_cm-1": 138, "symmetry": "B1u (∥ c)", "relative_intensity": 1, "raman_active": false, "kinetic_energy": "V 53%, O 43%"}, {"frequency_cm-1": 139, "symmetry": "B3u (∥ a)", "relative_intensity": 5, "raman_active": false, "kinetic_energy": "Cd 36%, O 33%, V 31%"}, {"frequency_cm-1": 144, "symmetry": "B2u (∥ b)", "relative_intensity": 4, "raman_active": false, "kinetic_energy": "Cd 42%, V 40%, O 19%"}, {"frequency_cm-1": 146, "symmetry": "Au", "relative_intensity": null, "raman_active": false, "kinetic_energy": "V 40%, Cd 39%, O 21%"}, {"frequency_cm-1": 155, "symmetry": "B1u (∥ c)", "relative_intensity": 8, "raman_active": false, "kinetic_energy": "O 35%, Cd 35%, V 30%"}, {"frequency_cm-1": 169, "symmetry": "Ag", "relative_intensity": null, "raman_active": true, "kinetic_energy": "O 40%, Cd 33%, V 27%"}, {"frequency_cm-1": 190, "symmetry": "B3u (∥ a)", "relative_intensity": 6, "raman_active": false, "kinetic_energy": "Cd 62%, O 29%"}, {"frequency_cm-1": 193, "symmetry": "B1g", "relative_intensity": null, "raman_active": true, "kinetic_energy": "O 78%, V 17%"}, {"frequency_cm-1": 196, "symmetry": "B2g", "relative_intensity": null, "raman_active": true, "kinetic_energy": "Cd 55%, O 31%"}, {"frequency_cm-1": 197, "symmetry": "B3g", "relative_intensity": null, "raman_active": true, "kinetic_energy": "O 73%, V 20%"}, {"frequency_cm-1": 213, "symmetry": "B1u (∥ c)", "relative_intensity": 1, "raman_active": false, "kinetic_energy": "O 80%"}, {"frequency_cm-1": 219, "symmetry": "Au", "relative_intensity": null, "raman_active": false, "kinetic_energy": "O 93%"}, {"frequency_cm-1": 225, "symmetry": "B2u (∥ b)", "relative_intensity": 0, "raman_active": false, "kinetic_energy": "O 95%"}, {"frequency_cm-1": 237, "symmetry": "B3u (∥ a)", "relative_intensity": 0, "raman_active": false, "kinetic_energy": "O 82%"}, {"frequency_cm-1": 237, "symmetry": "Ag", "relative_intensity": null, "raman_active": true, "kinetic_energy": "O 81%, V 17%"}, {"frequency_cm-1": 249, "symmetry": "B2g", "relative_intensity": null, "raman_active": true, "kinetic_energy": "O 77%, V 20%"}, {"frequency_cm-1": 285, "symmetry": "B3g", "relative_intensity": null, "raman_active": true, "kinetic_energy": "O 52%, V 45%"}, {"frequency_cm-1": 290, "symmetry": "B1g", "relative_intensity": null, "raman_active": true, "kinetic_energy": "V 56%, O 41%"}, {"frequency_cm-1": 315, "symmetry": "Ag", "relative_intensity": null, "raman_active": true, "kinetic_energy": "O 86%"}, {"frequency_cm-1": 321, "symmetry": "B2g", "relative_intensity": null, "raman_active": true, "kinetic_energy": "O 80%, V 19%"}, {"frequency_cm-1": 343, "symmetry": "Ag", "relative_intensity": null, "raman_active": true, "kinetic_energy": "V 60%, O 36%"}, {"frequency_cm-1": 358, "symmetry": "B2g", "relative_intensity": null, "raman_active": true, "kinetic_energy": "V 60%, O 37%"}, {"frequency_cm-1": 359, "symmetry": "B1u (∥ c)", "relative_intensity": 8, "raman_active": false, "kinetic_energy": "O 92%"}, {"frequency_cm-1": 364, "symmetry": "B2u (∥ b)", "relative_intensity": 29, "raman_active": false, "kinetic_energy": "O 90%"}, {"frequency_cm-1": 376, "symmetry": "B3g", "relative_intensity": null, "raman_active": true, "kinetic_energy": "O 73%, V 24%"}, {"frequency_cm-1": 377, "symmetry": "B3u (∥ a)", "relative_intensity": 3, "raman_active": false, "kinetic_energy": "O 89%"}, {"frequency_cm-1": 385, "symmetry": "Au", "relative_intensity": null, "raman_active": false, "kinetic_energy": "O 91%"}, {"frequency_cm-1": 392, "symmetry": "B1g", "relative_intensity": null, "raman_active": true, "kinetic_energy": "O 80%, V 16%"}, {"frequency_cm-1": 432, "symmetry": "Ag", "relative_intensity": null, "raman_active": true, "kinetic_energy": "O 80%, V 18%"}, {"frequency_cm-1": 450, "symmetry": "B1u (∥ c)", "relative_intensity": 10, "raman_active": false, "kinetic_energy": "O 89%"}, {"frequency_cm-1": 475, "symmetry": "B2g", "relative_intensity": null, "raman_active": true, "kinetic_energy": "O 89%"}, {"frequency_cm-1": 480, "symmetry": "B3u (∥ a)", "relative_intensity": 20, "raman_active": false, "kinetic_energy": "O 90%"}, {"frequency_cm-1": 545, "symmetry": "B3u (∥ a)", "relative_intensity": 86, "raman_active": false, "kinetic_energy": "O 62%, V 38%", "motion": "stretches V–O"}, {"frequency_cm-1": 550, "symmetry": "Ag", "relative_intensity": null, "raman_active": true, "kinetic_energy": "O 99%", "motion": "stretches V–O"}, {"frequency_cm-1": 550, "symmetry": "B2g", "relative_intensity": null, "raman_active": true, "kinetic_energy": "O 99%", "motion": "stretches V–O"}, {"frequency_cm-1": 570, "symmetry": "B2u (∥ b)", "relative_intensity": 100, "raman_active": false, "kinetic_energy": "O 74%, V 26%", "motion": "stretches V–O"}, {"frequency_cm-1": 570, "symmetry": "Au", "relative_intensity": null, "raman_active": false, "kinetic_energy": "O 74%, V 26%", "motion": "stretches V–O"}, {"frequency_cm-1": 593, "symmetry": "B1u (∥ c)", "relative_intensity": 23, "raman_active": false, "kinetic_energy": "O 86%", "motion": "stretches V–O"}, {"frequency_cm-1": 601, "symmetry": "Ag", "relative_intensity": null, "raman_active": true, "kinetic_energy": "O 73%, V 27%", "motion": "stretches V–O"}, {"frequency_cm-1": 608, "symmetry": "B3u (∥ a)", "relative_intensity": 0, "raman_active": false, "kinetic_energy": "O 91%", "motion": "stretches V–O"}, {"frequency_cm-1": 639, "symmetry": "B2g", "relative_intensity": null, "raman_active": true, "kinetic_energy": "O 77%, V 22%", "motion": "stretches V–O"}, {"frequency_cm-1": 645, "symmetry": "B1u (∥ c)", "relative_intensity": 18, "raman_active": false, "kinetic_energy": "O 67%, V 32%", "motion": "stretches V–O"}, {"frequency_cm-1": 654, "symmetry": "B3g", "relative_intensity": null, "raman_active": true, "kinetic_energy": "O 91%", "motion": "stretches V–O"}, {"frequency_cm-1": 654, "symmetry": "B1g", "relative_intensity": null, "raman_active": true, "kinetic_energy": "O 91%", "motion": "stretches V–O"}, {"frequency_cm-1": 868, "symmetry": "B3u (∥ a)", "relative_intensity": 14, "raman_active": false, "kinetic_energy": "O 75%, V 25%", "motion": "stretches V–O"}, {"frequency_cm-1": 880, "symmetry": "B1u (∥ c)", "relative_intensity": 76, "raman_active": false, "kinetic_energy": "O 75%, V 25%", "motion": "stretches V–O"}, {"frequency_cm-1": 890, "symmetry": "Ag", "relative_intensity": null, "raman_active": true, "kinetic_energy": "O 76%, V 24%", "motion": "stretches V–O"}, {"frequency_cm-1": 896, "symmetry": "B2g", "relative_intensity": null, "raman_active": true, "kinetic_energy": "O 75%, V 25%", "motion": "stretches V–O"}]}, "structure": {"cell": {"a": 14.31, "b": 3.574, "c": 5.254}, "sites": [["Cd", "4c", 0.1802, 0.25, 0.127], ["V", "4c", 0.4186, 0.25, 0.0807], ["O", "4c", 0.056, 0.25, 0.4556], ["O", "4c", 0.3071, 0.25, 0.8874], ["O", "4c", 0.3889, 0.25, 0.3878]], "relaxed_in": "r²SCAN+U (U = 1 eV on V)", "starting_structure": "a measured one from the Crystallography Open Database"}, "ground_state": {"method": "r²SCAN+U", "program": "dft", "energy_above_hull_meV_per_atom": 0, "magnetic_order": "ferromagnetic"}, "notes_on_the_results": {"notes": ["The second strongest line, at 545 cm⁻¹, is 86% as strong as the strongest, so a small error could make them change places.", "The Born charges, as means over directions and each element's atoms, are 2.53 for Cd, 3.55 for V and −2.03 for O. A line's dipole needn't follow from the mean Born charges, since their principal values run from −3.60 to −0.87 for O."]}, "run_times": {"this_property": ["r²SCAN+U finite-difference Γ-point phonons with their ground state (20 atoms, 72 k-points, spin-polarised): 4.7 min on 16 vCPUs (AMD EPYC).", "r²SCAN+U single point with Berry-phase polarisation, 21 runs (20 atoms, 96 k-points, spin-polarised): 17 to 47 s each on 16 vCPUs, summing to 11 min.", "HSE06 single point (20 atoms, 16 k-points, spin-polarised): 2.0 min on 16 vCPUs (AMD EPYC).", "HSE06 DFPT permittivity and Born charges with their ground state (20 atoms, 16 k-points, further k-points of its own for the field's response, spin-polarised): 5.5 min on 32 vCPUs (AMD EPYC).", "Together these used 7.6 vCPU-hours."]}}